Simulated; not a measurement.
{"formula": "VSb(SeO3)4", "space_group": "P2_1/c", "property": "relaxed structure and formation energy", "method": {"name": "r²SCAN", "program": "dft", "known_error": "On oxides and halides in our tests, it missed measured formation enthalpies by 0.07 eV per atom and volumes by 1% on average. Its competing phases and elements may have used any of our builds. Put on one zero, their energies agreed within 0.13 meV per atom in nine of ten, but about one magnetic run in fifty ended in another state."}, "notes": ["A learned potential took the relaxation's first steps, and DFT finished it. No distortion of lower symmetry was looked for, except any that an order of spins or orbitals brings, so the crystal may be unstable against one.", "The values with spin–orbit coupling rest on a further run, with no atom moved and the spins started along c. All the others leave it out.", "The hull is built from a list of measured and predicted phases of these elements, in the same method. Most of those were relaxed by a learned potential and then loosely by DFT, which in a few left the potential's cell as it was.", "In our tests the cohesive energies of 22 transition metals missed by 0.4 eV per atom on average, and a compound carries its elements' errors in proportion.", "A label such as Se1 counts that element's sites, in the structure's order.", "The formation energy is relative to bcc V, rhombohedral Sb, trigonal Se and O₂ molecules.", "Our list of phases has no other structure of this formula, so none was compared.", "The relaxed crystal is itself among the listed phases, one from the Materials Project.", "r²SCAN can choose the wrong magnetic order, or give one to a crystal that really has none."], "caution": "Some of these results are doubtful; see the notes after them.", "structure": {"cell": {"a": 8.05, "b": 8.091, "c": 8.108, "beta": 90.73}, "sites": [["V", "2a", 0, 0, 0], ["Sb", "2d", 0.5, 0, 0.5], ["Se", "4e", 0.1607, 0.1708, 0.3296], ["Se", "4e", 0.3252, 0.6664, 0.3337], ["O", "4e", 0.0285, 0.0351, 0.2413], ["O", "4e", 0.0339, 0.2408, 0.9674], ["O", "4e", 0.2463, 0.5362, 0.4701], ["O", "4e", 0.2592, 0.0277, 0.4664], ["O", "4e", 0.4661, 0.5328, 0.2409], ["O", "4e", 0.4741, 0.7415, 0.9631]], "relaxed_in": "r²SCAN", "before_relaxation": {"source": "a calculated one from the Alexandria database", "space_group": "P2_1/c", "cell": {"a": 8.219, "b": 8.27, "c": 8.268, "beta": 90.46}, "sites": [["V", "2a", 0, 0, 0], ["Sb", "2d", 0.5, 0, 0.5], ["Se", "4e", 0.1653, 0.1708, 0.3263], ["Se", "4e", 0.3248, 0.6722, 0.332], ["O", "4e", 0.0312, 0.0378, 0.2407], ["O", "4e", 0.0422, 0.2391, 0.9647], ["O", "4e", 0.2446, 0.5465, 0.4704], ["O", "4e", 0.2613, 0.0255, 0.4618], ["O", "4e", 0.4609, 0.5345, 0.2394], ["O", "4e", 0.4772, 0.7395, 0.9585]]}}, "values": {"formation_energy_eV_per_atom": -1.19, "energy_above_hull_meV_per_atom": 0, "cohesive_energy_eV_per_atom": 4.05, "band_gap_eV": 1.03, "gap_is_direct": false, "least_direct_gap_eV": 1.1, "density_g_per_cm3": 4.28, "volume_Å3_per_atom": 14.67, "magnetic_order": "ferromagnetic", "kind_of_order_is_decided_in_this_method": false, "net_moment_μB_per_formula_unit": 2.0, "formation_energy_with_spin_orbit_eV_per_atom": -1.186, "band_gap_with_spin_orbit_eV": 1.03, "dimensions_of_bonding": 3, "is_polar": false, "nearest_neighbours_Å": {"Se–O": 1.66, "Sb–O": 1.97, "V–O": 1.99}, "neighbours": {"V": "6 O (4 at 1.99 and 2 at 2.02 Å) [VO₆ octahedron]", "Sb": "6 O (2 at 1.97 and 4 at 1.99 Å) [SbO₆ octahedron]", "Se1 and Se2": "3 O at 1.66 to 1.78 Å [SeO₃ trigonal pyramid]", "O1, O2 and O3": "1 Se at 1.66 to 1.68 Å and 1 V at 1.99 to 2.02 Å (Se–O–V 124 to 126°)", "O4, O5 and O6": "1 Se at 1.75 to 1.78 Å and 1 Sb at 1.97 to 1.99 Å (Se–O–Sb 125 to 127°)"}, "lowest_mixture_of_other_formulas": [{"formula": "SeO2", "space_group": "P4_2/mbc", "share_of_atoms": 0.583, "formation_energy_eV_per_atom": -0.705, "structure_is_from": "the Materials Project"}, {"formula": "VSbO5", "space_group": "C2/c", "share_of_atoms": 0.389, "formation_energy_eV_per_atom": -1.981, "structure_is_from": "Alexandria"}, {"formula": "Se", "share_of_atoms": 0.028}], "energy_above_that_mixture_meV_per_atom": -8}, "measured": ["Measured on VSb(SeO3)4 (Pa-3): density 4.365 g/cm³ (X-ray diffraction)."], "notes_on_the_results": {"notes": ["Through its 6 O, V shares corners with 6 Se. Through its 6 O, Sb shares corners with 6 Se. Through its 3 O, Se1 shares corners with 2 V and 1 Sb. Through its 3 O, Se2 shares corners with 1 V and 2 Sb.", "The magnetic order is undecided, since the lowest states are too close to rank with confidence.", "The band gap is indirect, from the zone-boundary point k = (0, 0.5, 0.5) to the zone-boundary point k = (0.5, 0, 0). Both edges of the gap belong to the majority spin. The least direct gap within one spin lies at a point near k = (0.48, 0.26, 0.26). Here k is in the reciprocal axes of the conventional cell.", "Without a U, the gap in r²SCAN of a compound with moments on an open d shell can be several times too narrow."]}, "run_times": {"relaxation_and_ground_state": ["The learned potential PET-OMat, first guess at the structure, which DFT may not use (36 atoms): 12 s on 4 vCPUs (AMD EPYC).", "r²SCAN single point, 15 runs: from 9 s (36 atoms, 3×3×3 k-mesh, light settings) to 90 s (72 atoms, 48 k-points, spin-polarised) on 16 vCPUs (AMD EPYC), summing to 7.9 min.", "r²SCAN relaxation (36 atoms, 3×3×3 k-mesh, spin-polarised, 8 steps): 43 s on 16 vCPUs (AMD EPYC).", "r²SCAN single point with band energies, 4 runs (36 atoms, spin-polarised): from 24 s (16 k-points, bands at 20 k-points) to 95 s (96 k-points, bands at 54 k-points) on 16 vCPUs (AMD EPYC), summing to 4.1 min.", "r²SCAN+SOC single point with band energies (36 atoms, 16 k-points, bands at 20 k-points): 85 s on 16 vCPUs (AMD EPYC).", "Together these used 3.8 vCPU-hours."]}}